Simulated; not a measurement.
{"formula": "WO(P2O7)", "space_group": "C2/m", "property": "point defect", "of": {"defect": "Ta on W's site"}, "method": {"name": "HSE06 supercell at one k-point, with the atoms held where r²SCAN+rVV10 left them after a search in PBEsol, and corrected for its size", "program": "VASP 6.6.1, with our DFT code for the band gap and the permittivities, and pydefect 0.10.1 for the correction"}, "notes": ["Charges from +1 to −1 were calculated, in a supercell of 88 atoms whose images lie 9.5 Å apart. There, at one mean-value k-point, away from Γ, VASP relaxed twelve defect structures with PBEsol, and then, with r²SCAN+rVV10, the best at each charge that the defect held. A relaxation stops, often at its first step in the second functional, once it is predicted to gain under 4 meV more in the first or 8 meV in the second, and that gain is counted. One that runs out of steps may have up to 50 meV left. The size correction (after Kumagai and Oba) uses a static permittivity of 4.6 to 14.0 by axis.", "Where Ta has a partly filled d or f shell, its levels are less sure, since its structures and spins come from semilocal functionals, and a hybrid too can misplace such a shell.", "This Ta has no valence electron left to give once the defect's charge is −1, so at +1 the further holes are on the host's atoms. Only the nearest neighbours are listed, so longer bonds may be left out.", "The remaining notes are on the crystal's structure and ground state.", "The gap in r²SCAN+rVV10 is typically 20 to 30% too narrow, by our tests."], "caution": "Some of these results are doubtful; see the notes after them.", "values": {"host_band_gap_eV": 3.59, "stable_charges": [1, 0, -1], "transition_levels": [{"charges": "+1/0", "above_valence_band_eV": 0.65, "below_conduction_band_eV": 2.94}, {"charges": "0/-1", "above_valence_band_eV": 1.22, "below_conduction_band_eV": 2.37}]}, "structure": {"cell": {"a": 15.392, "b": 5.148, "c": 6.901, "beta": 102.55}, "sites": [["W", "4i", 0.0996, 0, 0.2943], ["P", "4i", 0.3365, 0, 0.9531], ["P", "4i", 0.3406, 0, 0.3866], ["O", "4i", 0.0126, 0, 0.7554], ["O", "4i", 0.2424, 0, 0.3611], ["O", "4i", 0.24, 0, 0.8814], ["O", "4i", 0.3733, 0, 0.1872], ["O", "8j", 0.112, 0.2648, 0.1089], ["O", "8j", 0.1142, 0.2621, 0.5012]], "relaxed_in": "r²SCAN+rVV10", "starting_structure": "a calculated one from the Materials Project"}, "ground_state": {"method": "r²SCAN+rVV10", "program": "our DFT code", "energy_above_hull_meV_per_atom": 0, "magnetic_order": "none"}, "notes_on_the_results": {"notes": ["VASP then ran HSE06 on three of the defect's structures and on the perfect cell, with the atoms held. Those are the states that were stable in r²SCAN or might become so, with any other spin that lay lowest in PBEsol but that neither of the two could hold, and the hybrid hasn't tested any other charge. The valence-band top is the perfect cell's highest level, moved by r²SCAN's step from its k-point to the true top, and the gap of 3.6 eV is HSE06's by our DFT code. These values leave out spin–orbit coupling, which hardly changes the ground state's gap.", "As the Fermi level rises through the gap, the defect's charge goes from +1 to 0, then −1. (+1/0) lies 0.65 eV above the valence-band top and 2.94 eV below the conduction-band bottom. (0/−1) lies 1.22 eV above the valence-band top and 2.37 eV below the conduction-band bottom.", "Counting from the valence-band top, the study from r²SCAN+rVV10's energies, in the same gap, has (+1/0) at 0.46 eV; (0/−1) at 1.27 eV.", "At a charge of −1, it has 5 O at 1.73 to 2.00 Å, where W had 5 O at 1.69 to 1.94 Å. At a charge of 0, with one unpaired electron and 80% of the atoms' spin on one O, it has 6 O at 1.89 to 2.08 Å, where W had 6 O at 1.69 to 2.15 Å. At a charge of +1, it has 6 O at 1.90 to 2.07 Å, where W had 5 O at 1.69 to 1.94 Å, and lies 0.4 Å off the site, and one O atom has moved 1.6 Å off its site, and two O have formed a bond of 1.49 Å.", "At a charge of 0, HSE06 leaves a force of 1.1 eV/Å, net of any in the perfect cell, on an atom, so that state might gain up to some tenths of an eV by relaxing.", "In the study in r²SCAN, the last hole at a charge of +1 is bound hardly more deeply, if at all, than one that traps itself in the perfect crystal, which gains 1.05 eV with its self-interaction avoided. So it may belong or pass to the host, and that charge may not be stable. In such a compound of W, HSE06's gap may be too wide as well as too narrow, and the levels' depths err with it."], "on_the_method": {"known_error": "Only two deep acceptors' levels were checked, which were 0.06 and 0.13 eV deeper than measured."}}, "run_times": {"this_property": ["Our DFT code, r²SCAN single point (22 atoms, 48 k-points): 15 s on 4 vCPUs (AMD EPYC).", "Our DFT code, r²SCAN single point (22 atoms, 144 k-points): 9 s on 16 vCPUs (AMD EPYC).", "Our DFT code, r²SCAN single point with band energies, 2 runs (22 atoms, 48 k-points): 7 s (bands at 38 k-points) and 10 s (bands at 78 k-points) on 16 vCPUs (AMD EPYC).", "Our DFT code, HSE06 single point with band energies (22 atoms, 48 k-points, bands at 2 k-points): 2.2 min on 16 vCPUs (AMD EPYC).", "Our DFT code, r²SCAN single point with band energies (22 atoms, 100 k-points, bands at 4 k-points): 8 s on 16 vCPUs (AMD EPYC).", "Our DFT code, r²SCAN DFPT Γ-point phonons, permittivity and Born charges with their ground state (22 atoms, 72 k-points, further k-points of its own for the field's response): 71 s on 16 vCPUs (AMD EPYC).", "pydefect, finite-size charge corrections, 13 runs: 2 to 3 s each on 4 vCPUs (AMD EPYC), summing to 37 s.", "Its runs, timed or not, include those on the perfect crystal, and the semilocal search for the defect's structures."]}}